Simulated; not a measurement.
{"fragment": "CHCHCCCHCHCCH", "formula": "C8H5", "face": "Rh(100)", "about": "Part of a network of reactions for the thermal atomic layer deposition of Rh on itself. The slab was cut from the crystal at rev-vdW-DF2's lattice (a = 3.811 Å), and is 7.6 Å thick, with its lowest 60% of atoms held. In rev-vdW-DF2 its surface energy is 14% above that of the lowest face that was tried, (111). In rev-vdW-DF2's tests of this slab with Cl, CO and an adatom, a finer k-mesh than the energies' moved an energy of adsorption by up to 0.01 eV (0.6%), a wider cell (where the site was the same) by 0.007 eV (0.4%), and more held layers by 0.02 eV (1.1%), where the percentages are of those energies' mean size.", "method": "Plane-wave PAW DFT. rev-vdW-DF2 made the structures and vibrations, from starts that learned potentials proposed, and r²SCAN+rVV10, optB88-vdW and RPBE are single points on those structures. optB88-vdW is close kin to rev-vdW-DF2, so their agreement shows little, and RPBE has no dispersion, so it binds large fragments too weakly. A star marks what is adsorbed. Each fragment is alone in its cell on a clean face, where a film that grows is crowded and rough. Energies are electronic, with no zero-point energy unless they say so. The slab is Rh80, with its lowest 48 atoms held, in a cell of 1.16 nm² by 25 Å, with a dipole correction. Its k-mesh is 2×2 shifted for structures and 3×3 for energies, which are extrapolated from a Gaussian smearing of 0.2 eV. Each energy had a search for lower electronic states. rev-vdW-DF2's also tested for a magnet, and the other methods have spin only where it found one. Free molecules and solids were relaxed in rev-vdW-DF2 too, in cells and meshes of their own, and each method has one cutoff for them and the slab. Atoms count as bonded within 1.22 times the sum of their covalent radii plus 0.1 Å, and hollows of different stacking aren't told apart. Wavenumbers are with the slab held still, so by the reduced mass the stretch of a bond to one of its atoms is too low, by up to about half where that atom is much the lighter.", "search": "The learned potential PET-MAD relaxed 112 starts, which were made by docking it at random sites. It then tried 96 changes to the lowest. Another learned potential relaxed 144 more starts. DFT relaxed 4 of the proposed structures.", "known_errors": ["Against 9 binding energies of H, O and small molecules on Ru, Rh and Ir, derived from measurements, the mean absolute error was 0.33 eV (29% of the mean size) in rev-vdW-DF2, 0.49 (43%) in r²SCAN+rVV10, 0.33 (29%) in optB88-vdW and 0.29 (25%) in RPBE. In rev-vdW-DF2, all of them were too strong. RPBE's error is mostly that of NH₃ and two alkanes, which it binds too weakly or not at all. In rev-vdW-DF2, 7 differences between them of over 0.2 eV (0.61 on average) were 25% off, and 100% had the right sign. So rev-vdW-DF2 missed our pass mark (0.2 eV and 25%, with differences under 50% off and 85% right in sign). Trends between faces are barely tested. No measured case had a halogen, a precursor or a large ligand, or was on Mo or a compound.", "A random 75 early fragments were searched again, about three times as hard and from another seed. In rev-vdW-DF2 that found a state over 0.1 eV lower (3% of a mean formation energy) in 6 of them, by at most 0.8 eV. The larger ones among them had had about 50 to 65 starts on PET-MAD, where later ones have 112."], "first_starts_that_became_something_else_on_PET-MAD": {"cyclo[C(CH)CHCHCCCHCH]*": 4, "CHCCHCHCCCCH* + H*": 4, "CHCCHCHCCCHC* + H*": 3, "CHCHCCCHCHCC* + H*": 2, "others": 10}, "formation_energy_eV": {"reaction": "8 CH4(g) → CHCHCCCHCHCCH* + 13.5 H2(g)", "rev-vdW-DF2": 6.97, "r²SCAN+rVV10": 7.76, "optB88-vdW": 7.14, "RPBE": 9.87, "range": "2.90 eV, 37% of their mean size (0.79 eV without RPBE)", "signs": "agree"}, "in_rev-vdW-DF2": {"bonded": "C to 2 Rh (×5); C to 1 Rh", "bonds_to_the_slab_Å": {"C1–Rh(s)": [2.06, 2.1], "C3–Rh(s)": [2.05, 2.11], "C8–Rh(s)": [2.09, 2.12], "C9–Rh(s)": [1.99, 2.1], "C10–Rh(s)": [2.25], "C12–Rh(s)": [2.07, 2.1]}, "own_bonds_Å": {"C1–C3": 1.43, "C3–C4": 1.46, "C4–C6": 1.37, "C6–C8": 1.45, "C8–C9": 1.44, "C9–C10": 1.44, "C10–C12": 1.46}, "bader_charge_e": -0.88, "bader_charges_e": {"C1": -0.23, "C3": -0.2, "C4": -0.01, "C6": -0.01, "C8": -0.18, "C9": -0.21, "C10": -0.05, "C12": -0.23}, "work_function_eV": {"clean": 5.37, "with_it": 4.62}, "d_band_centre_of_the_bonded_atoms_when_clean_eV": -1.69, "largest_move_of_a_slab_atom_Å": 0.17, "wavenumbers_cm-1": "123 167 246 263 266 313 341 366 390 417 431 455 483 510 580 623 668 705 712 744 838 870 892 955 1005 1049 1105 1119 1137 1216 1240 1334 1375 1457 2921 2928 2973 3041 3060", "poses_and_their_eV_above_it_on_the_structures_mesh": [["C to 2 Rh (×5); C to 1 Rh", 0.0], ["C to 2 Rh (×5); C to 1 Rh (×3)", 0.06], ["C to 2 Rh (×5); C to 1 Rh", 0.12], ["C to 2 Rh (×5); C to 1 Rh", 0.28]], "structure_Å": "C1 0.00 0.00 1.51; H2 0.04 0.58 2.45; C3 -0.13 -1.42 1.55; C4 -0.31 -2.26 2.72; H5 0.31 -2.11 3.61; C6 -1.33 -3.18 2.72; H7 -1.56 -3.79 3.60; C8 -2.15 -3.28 1.52; C9 -3.58 -3.43 1.39; C10 -4.76 -2.87 1.98; H11 -4.66 -2.24 2.88; C12 -6.11 -3.26 1.58; H13 -6.86 -3.17 2.39; Rh(s) -1.36 0.71 0.08; Rh(s) 1.29 0.72 0.07; Rh(s) -1.44 -1.97 0.07; Rh(s) 1.27 -1.98 0.08; Rh(s) -1.40 -4.65 0.08; Rh(s) -4.04 -4.76 -0.01; Rh(s) -4.11 -1.89 0.06; Rh(s) -6.70 -4.62 0.14; Rh(s) -6.78 -1.98 0.07"}, "run_times": ["a search for a fragment's poses with the learned potential PET-MAD (93 atoms): 1,079 s on 16 vCPUs (AMD EPYC).", "relaxations with a learned potential, and not DFT (93 atoms): 9 s on one shared H100.", "rev-vdW-DF2 relaxation of a slab, 5 runs (80 to 93 atoms): 67 to 180 s each on 16 vCPUs (AMD EPYC, Intel Xeon).", "rev-vdW-DF2 single point on a slab, with a search for lower electronic states, 4 runs (80 to 93 atoms): 36 to 540 s each on 16 vCPUs (AMD EPYC, Intel Xeon).", "r²SCAN+rVV10 single point on a slab, with a search for lower electronic states, 2 runs (80 to 93 atoms): 157 to 561 s each on 16 vCPUs (AMD EPYC, Intel Xeon).", "optB88-vdW single point on a slab, with a search for lower electronic states, 2 runs (80 to 93 atoms): 58 to 129 s each on 16 vCPUs (AMD EPYC, Intel Xeon).", "RPBE single point on a slab, with a search for lower electronic states, 2 runs (80 to 93 atoms): 72 to 153 s each on 16 vCPUs (AMD EPYC, Intel Xeon).", "rev-vdW-DF2 force constants of an adsorbate by finite differences in the DFT code, 3 runs (93 atoms): 558 to 763 s each on 16 vCPUs (AMD EPYC)."]}